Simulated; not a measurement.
{"formula": "Cs2LiVCl6", "space_group": "P-3m1", "property": "refractive index and optical absorption", "method": {"name": "r²SCAN+U+rVV10 by independent particles, moved to HSE06's gap, without excitons, local fields, phonons or spin–orbit coupling", "program": "dft", "known_error": "We have no test on magnets, and in our tests on 54 other crystals with direct gaps over 1.2 eV, it missed the refractive index measured below the gap by 3% on average."}, "notes": ["In a magnet one shift for all transitions is crude, and those within an ion's own shell, which colour many such crystals, are missing.", "The onsets share the error of HSE06's gap. In our tests on 44 magnetic insulators of 3d metals, HSE06 missed the measured gap, mostly an edge of absorption, by 0.7 eV on average, and was usually too wide.", "The remaining notes are on the crystal's structure and ground state.", "In our tests on five chlorides and bromides, the gap in r²SCAN with a U was up to 1.5 eV too narrow.", "r²SCAN+U+rVV10 can choose the wrong magnetic order, or give one to a crystal that really has none."], "caution": "Some of these results are doubtful; see the notes after them.", "values": {"refractive_index_at_long_wavelengths": 1.75, "electronic_permittivity": 3.05, "refractive_index_at_589_nm": 1.78, "refractive_index_at_589_nm_by_polarisation": {"across c": 1.77, "along c": 1.79}, "birefringence_at_long_wavelengths": 0.018, "birefringence_at_589_nm": 0.022, "abbe_number": 32, "onset_of_direct_absorption_at_1_per_μm_eV": 4.09, "onset_above_band_gap_eV": 0.95, "onset_of_direct_absorption_at_10_per_μm_eV": 4.34, "direct_absorption_at_589_nm_per_μm": 0, "efficiency_of_an_ideal_solar_cell_0.5_μm_thick_by_direct_absorption_percent": 0.3}, "structure": {"cell": {"a": 7.132, "c": 5.997}, "sites": [["Cs", "2d", "1/3", "2/3", 0.2432], ["Li", "1a", 0, 0, 0], ["V", "1b", 0, 0, 0.5], ["Cl", "6i", 0.157, 0.843, 0.7346]], "relaxed_in": "r²SCAN+U+rVV10 (U = 1 eV on V)", "starting_structure": "a calculated one, made by putting other elements into a structure from the Materials Project or the Crystallography Open Database and relaxing it with the learned potential PET-OMat"}, "ground_state": {"method": "r²SCAN+U+rVV10", "program": "dft", "energy_above_hull_meV_per_atom": 0, "magnetic_order": "antiferromagnetic"}, "notes_on_the_results": {"notes": ["Every transition is moved up by 1.47 eV, which makes the least direct gap 3.16 eV, as in HSE06. That is also its band gap, to within 0.02 eV.", "The transition across r²SCAN+U+rVV10's least direct gap is forbidden or nearly so: its Kane energy 2|p|²/m is under 0.01 eV. No transition at that point up to 3.0 eV higher has a mean Kane energy of 1 eV.", "Direct absorption that is under 1 per μm, but can still matter in a thick piece, begins at the least direct gap of 3.16 eV.", "Some polarisation reaches 1 per μm at 3.16 eV, but from 3.25 to 4.07 eV none does, and only at 4.15 eV do they all. By axis, it is first reached at 3.16 eV across c and 4.08 eV along c. In between, the strongest absorption falls back to 0.00 per μm, at 3.43 eV.", "Up to 10 eV, the mean ε₂, smoothed by 0.1 eV, has 5 peaks, of which the lowest in energy and the most prominent are 0.72 at 4.3 eV, 1.7 at 6.0 eV, 2.4 at 7.6 eV and 2.0 at 8.5 eV.", "Sunlight (AM1.5G) offers 1.2 mA/cm² above the band gap of 3.14 eV, of which a film 500 nm thick on a mirror, with no reflection at its front, absorbs 0.1. With only the radiative loss of a perfect absorber with that gap, a film's efficiency would be 0.3%.", "The order of its spins splits polarisations that the given structure makes alike, so the spread of the onsets is unsure, and the birefringence may owe something to that order.", "A weaker band lies below the main absorption, and the onset at 1 per μm may be either's."]}, "run_times": {"this_property": ["HSE06 single point with band energies (20 atoms, 18 k-points, bands at 6 k-points, spin-polarised): 51 s on 32 vCPUs (AMD EPYC).", "r²SCAN+U+rVV10 single point with independent-particle optics (20 atoms, 90 k-points, 181 bands, k·p interpolation between the k-points, spin-polarised): 2.4 min on 16 vCPUs (AMD EPYC).", "r²SCAN+U+rVV10 single point with independent-particle optics (20 atoms, 90 k-points, 1 k-point for the optics, 46 empty bands, spin-polarised): 88 s on 16 vCPUs (AMD EPYC).", "Together these used 89 vCPU-minutes."]}}